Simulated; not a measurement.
{"formula": "O", "space_group": "Fmmm", "property": "orbital make-up of the electronic states", "method": {"name": "r²SCAN+rVV10, with Löwdin's projections of the states", "program": "our DFT code", "known_error": "In our tests on 61 crystals, our DFT code and VASP agreed within 0.05 eV on a centre and 1 point on a share nine times in ten, but another choice of orbitals often changes a share by 10 to 60% of itself, and typically moves a centre by 0.1 eV, or by 0.3 for an early metal's d and 0.7 for a metal's p."}, "notes": ["Our DFT code projects the states on free atoms' orbitals, made orthogonal by Löwdin's method, and our own script averages over energy, so counts and shares are approximate.", "A shell's centre is the mean energy of the middle 80% of its filled states, over all its element's atoms, and its marks are the means around their 10% and 90% points. Its count includes its share of the bonds, so a formally empty shell has one too.", "What a shell has below the lowest energy that is counted, as in the 2s bands of N, O and F, is left out, so its count can be short.", "Energies are from the valence-band top, and states are counted down to −12 eV. A shell may have gaps between its marks, so its centre is a mean and needn't be a level. Weight in a distant band can pull a mark far out, and the centre too.", "The shares of the highest filled and the lowest empty state are means over any states that are degenerate with them. Those within 0.3 eV can differ, since a flatter band nearby can outweigh that state.", "The rest of the states lies in shells that aren't named, such as most elements' outer s, or in no orbital, as between the atoms.", "The remaining notes are on the crystal's structure and ground state.", "Where the moments lie on non-metals, the gap in r²SCAN+rVV10 can be far narrower than a hybrid functional's.", "r²SCAN+rVV10 can choose the wrong magnetic order, or give one to a crystal that really has none."], "structure": {"cell": {"a": 3.337, "b": 4.446, "c": 7.376}, "sites": [["O", "8i", 0, 0, 0.0817]], "relaxed_in": "r²SCAN+rVV10", "starting_structure": "a calculated one from the Materials Project"}, "values": {"filled_shells": {"O 2p": {"electrons_per_atom": 3.7, "centre_eV": -4.88, "lower_mark_eV": -7.6, "upper_mark_eV": -0.4}}, "shares_within_0.3_eV_of_the_valence_band_top_percent": {"O 2p": 100}, "shares_within_0.3_eV_of_the_conduction_band_bottom_percent": {"O 2p": 98, "the rest": 2}, "shares_of_the_highest_filled_state_percent": {"O 2p": 100}, "shares_of_the_lowest_empty_state_percent": {"O 2p": 97, "the rest": 3}}, "ground_state": {"method": "r²SCAN+rVV10", "program": "our DFT code", "energy_above_hull_meV_per_atom": 0, "magnetic_order": "antiferromagnetic"}, "notes_on_the_results": {"notes": ["The remaining notes are on the crystal's structure and ground state.", "The crystal's relaxation began in space group R-3m with 2 atoms in the primitive cell, and didn't keep that symmetry."]}, "run_times": {"this_property": ["Our DFT code, r²SCAN+rVV10 single point with density of states (4 atoms, 384 k-points, 4,212-point k-mesh for the density of states, spin-polarised): 28 s on 4 vCPUs (Intel Xeon)."]}}